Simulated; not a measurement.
{"formula": "CaZnGe2O6", "space_group": "C2/c", "property": "point defect", "of": {"defect": "Ca on Zn's site"}, "method": {"name": "HSE06 supercell at one k-point, with the atoms held where r²SCAN left them after a search in PBEsol, and corrected for its size", "program": "VASP 6.6.1, with our DFT code for the band gap and the permittivities, and pydefect 0.10.1 for the correction"}, "notes": ["Charges from +2 to −2 were calculated, in a supercell of 80 atoms whose images lie 10.2 Å apart. There, at one mean-value k-point, away from Γ, VASP relaxed 17 defect structures with PBEsol, and then, with r²SCAN, the best at each charge that the defect held. A relaxation stops, often at its first step in the second functional, once it is predicted to gain under 4 meV more in the first or 8 meV in the second, and that gain is counted. One that runs out of steps may have up to 50 meV left. The size correction (after Kumagai and Oba) uses a static permittivity of 9.9 to 10.4 by axis.", "An electron that might trap itself beside it wasn't sought.", "The remaining notes are on the crystal's structure and ground state.", "The gap in r²SCAN is typically 20 to 30% too narrow, by our tests."], "caution": "Some of these results are doubtful; see the notes after them.", "structure": {"cell": {"a": 10.173, "b": 8.958, "c": 5.434, "beta": 105.26}, "sites": [["Ca", "4e", 0, 0.1956, 0.25], ["Zn", "4e", 0, 0.5916, 0.25], ["Ge", "8f", 0.2157, 0.0986, 0.7732], ["O", "8f", 0.1085, 0.4076, 0.1343], ["O", "8f", 0.1372, 0.2631, 0.6564], ["O", "8f", 0.1413, 0.0294, 0.0153]], "relaxed_in": "r²SCAN", "starting_structure": "a measured one from the Crystallography Open Database"}, "values": {"stable_charges": null, "transition_levels": null}, "ground_state": {"method": "r²SCAN", "program": "our DFT code", "energy_above_hull_meV_per_atom": 10, "magnetic_order": "none"}, "notes_on_the_results": {"notes": ["VASP then ran HSE06 on two of the defect's structures and on the perfect cell, with the atoms held. Those are the states that were stable in r²SCAN or might become so, and the hybrid hasn't tested any other charge. The valence-band top is the perfect cell's highest level, moved by r²SCAN's step from its k-point to the true top, and the gap of 4.5 eV is HSE06's by our DFT code.", "Its levels in HSE06 aren't settled, since the study in r²SCAN, with self-interaction taken out, traps a hole on it, and the hybrid binds it less than that study does, and by under 0.6 eV if at all, on a structure from that study.", "Counting from the valence-band top, the study from r²SCAN's energies, in the same gap, has (+1/0) at 0.51 eV. That study's energy at a charge of +1 isn't plain r²SCAN's, whose self-interaction tends to spread a carrier. The trapped hole's energy is taken from its orbital, as calculated in the same structure without that carrier. Not all of that study's levels are settled.", "These further numbers aren't settled. By HSE06's own states, at +1 and 0, (+1/0) lies 0.16 eV above the valence-band top."], "on_the_method": {"known_error": "This sort of defect wasn't checked systematically, but donors' levels deeper than 0.1 eV were 0.3 eV from measured ones on average, and anion vacancies' 0.5 eV."}}, "run_times": {"this_property": ["Our DFT code, r²SCAN single point (20 atoms, 45 k-points): 20 s on 4 vCPUs (Intel Xeon Platinum 8488C).", "Our DFT code, HSE06 single point with band energies (20 atoms, 30 k-points, bands at 1 k-point): 74 s on 16 vCPUs (Intel Xeon).", "Our DFT code, r²SCAN single point with band energies (20 atoms, 90 k-points, bands at 4 k-points): 11 s on 4 vCPUs (AMD EPYC).", "Our DFT code, r²SCAN DFPT Γ-point phonons, permittivity and Born charges with their ground state (20 atoms, 45 k-points, further k-points of its own for the field's response): 44 s on 16 vCPUs (AMD EPYC).", "pydefect, finite-size charge corrections, 20 runs: 1 to 4 s each on 4 vCPUs (AMD EPYC), summing to 50 s.", "Its runs, timed or not, include those on the perfect crystal, and the semilocal search for the defect's structures."]}}